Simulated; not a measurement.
{"formula": "MoRh2Ir", "space_group": "Ama2", "property": "plasma frequency and Fermi velocity", "method": {"name": "r²SCAN", "program": "The DFT code and BoltzTraP2 26.3.1", "known_error": "In our tests on 28 metals, its plasma frequencies missed the measured ones by 13% in the median and were mostly too high, most of all in the magnets Fe and FeSn, at 1.7 and 2.6 times the measured."}, "notes": ["BoltzTraP2 interpolated the bands from 812 irreducible k-points. The sums over the Fermi surface are at 300 K, without spin–orbit coupling. The plasma frequency is Drude's, unscreened. All electrons are taken to have one mean free path λ, which isn't calculated. Correlations that make electrons heavier are left out."], "structure": {"cell": {"a": 4.357, "b": 9.467, "c": 5.479}, "sites": [["Mo", "4b", 0.25, 0.1661, 0], ["Rh", "4b", 0.25, 0.1663, 0.5014], ["Rh", "4b", 0.25, 0.4158, 0.2518], ["Ir", "4b", 0.25, 0.4165, 0.7529]], "relaxed_in": "r²SCAN", "starting_structure": "a calculated one from the Open Quantum Materials Database"}, "values": {"plasma_frequency_eV": 4.85, "rms_fermi_velocity_1e5_m_per_s": 4.21, "resistivity_times_mean_free_path_1e-16_ohm_m2": 9.69, "lowest_plasma_frequency_eV": 4.49, "highest_plasma_frequency_eV": 5.14, "resistivity_times_mean_free_path_along_best_axis_1e-16_ohm_m2": 8.98, "resistivity_times_mean_free_path_along_worst_axis_1e-16_ohm_m2": 10.2}, "ground_state": {"method": "r²SCAN", "program": "dft", "energy_above_hull_meV_per_atom": 0, "magnetic_order": "none"}, "notes_on_the_results": {"notes": ["The plasma frequency is 5.14 eV along b, 4.89 along c and 4.49 along a, with a root mean square of 4.85. On their own k-mesh, these sums have 0.72 states per eV and atom at the Fermi level.", "The resistivity times λ is 8.98 × 10⁻¹⁶ Ω m² along b, 9.97 along c and 10.2 along a, with a harmonic mean of 9.69."]}, "run_times": {"this_property": ["r²SCAN single point with band energies (8 atoms, 441 k-points, bands at 135 k-points): 15 s on 4 vCPUs (AMD EPYC).", "r²SCAN single point with band energies, 4 runs (8 atoms, 441 k-points): from 12 s (bands at 301 k-points) to 23 s (bands at 812 k-points) on 16 vCPUs (AMD EPYC), summing to 72 s.", "BoltzTraP2, band interpolation and Boltzmann transport, 3 runs (8 atoms, 9 bands): from 6 s (301 irreducible k-points) to 10 s (812 irreducible k-points) on 4 vCPUs (AMD EPYC), summing to 23 s.", "Together these used 22 vCPU-minutes."]}}